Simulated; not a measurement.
{"material": "Ruddlesden–Popper Sr₂TiO₄, as a (001) film at −0.5% biaxial strain", "wanted": "its permittivity, soft modes and gap, as a capacitor's dielectric", "series": ["Ruddlesden–Popper Sr₂TiO₄, as a (001) film under biaxial strain: the strain changes", "Ruddlesden–Popper Srₙ₊₁TiₙO₃ₙ₊₁, as a (001) film at −0.5% biaxial strain: n changes"], "method": "Plane-wave PAW DFT in VASP 6.6.1 (a patched build, r10), at 0 K and without spin, in a neutral periodic cell, Sr₈Ti₄O₁₆. It has a cutoff of 600 eV, mostly the GW potentials, a correction for Pulay stress, and 8 k-points, moved a quarter of a step off Γ. The learned potential PET-MAD searched for distortions from 33 shaken starts, and PBEsol relaxed its lowest minimum. Each functional relaxed the atoms and the lattice itself, and went on downhill wherever a vibration at Γ was unstable, alone or with a strain, whose stiffness was taken from the learned potential. So only distortions with this cell's period were tried. The film is a bulk cell with no surfaces, which can stretch and shear out of its plane. Its strain is counted from the stress-free cell's lattice in the same functional, made tetragonal at its own volume, and is positive in tension. Force constants are by central differences: along all 81 directions in PBEsol, and along the soft and polar ones (16 in r²SCAN+rVV10 and 16 in the LDA) in the others, with PBEsol's between the rest. Optical permittivities and Born charges are by perturbation theory, which VASP doesn't have for meta-GGAs. So each permittivity that is labelled r²SCAN+rVV10 has that functional's structure and forces, but PBEsol's optical part and Born charges on that structure. For fields of 1 MV/cm, the atoms are relaxed at fixed strain under the field's forces on their zero-field Born charges, with the symmetry that the field leaves. Gaps are on a finer mesh through Γ. A hybrid's is for the r²SCAN+rVV10 structure, as PBEsol's gap there plus the hybrid's change from it on a coarse mesh. The dielectric-dependent hybrid is PBE0 with its share of exact exchange set to 1 over PBEsol's mean optical permittivity there.", "definitions": "Permittivities are relative and at fixed strain, for one domain with classical ions at 0 K, and have no part from moving walls, hopping defects or carriers. a, b and c are the conventional axes of the ideal Ruddlesden–Popper structure, as this cell deforms them. Where it shears them, values along a, b and c are along the three perpendicular directions that lie nearest to them. A mean is a third of the trace. A numerical range is for every force constant being 0.1 eV/Å² stiffer or softer, and a permittivity is given as over a value where a direction that carries a dipole is too flat to resolve. The permittivity between two fields is the change in electric displacement over the change in field, each applied to the relaxed cell. An axis's soft mode is the lowest transverse vibration that gives at least a tenth of the ions' permittivity along it, or else the one that gives most. Where several give about a tenth, a slight change in the forces can change which that is. Even with no strain, a film's plane can split equal vibrations, and so their share. A negative frequency is an imaginary one. A polar distortion is one that allows a polarisation which the ions on their ideal sites wouldn't, and may be only a dopant's off-centring. Shifts are from the nearest ideal sites, less the anions' mean shift. Their polarisation has no part from the electrons, and includes that of the atoms that move around a dopant or vacancy, which isn't ferroelectricity. Space groups hold within 0.012 Å, and coordinations are Hoppe's effective ones. A cell's framework is the bonds of the cations on Ti's sites, up to 1.3 times each one's mean length. The cell counts as its phase while it keeps most of the ideal framework's bonds, gains few others, and keeps roughly its shape, so it may be tilted, distorted, or rebuilt around a dopant.", "known_errors": ["Against measurements, where the first method is judged by marks that were set beforehand. In these checks alone, a cell with any polar distortion counts as having a 1/ε of 0, since none of the measured crystals is ferroelectric.", "1/ε of titanates and KTaO₃ at room temperature, in r²SCAN+rVV10, PBEsol and the LDA: 5 values are off by a mean 46%, 61% and 32%, or with signs −43%, −61% and −12% (mark 20%). That misses. Scored again afterwards, with each polar cell's own permittivity: 5 values are off by a mean 36%, 42% and 32%, or with signs −33%, −41% and −12%.", "1/ε of rutile, titanates and BaZrO₃ under 50 K, in r²SCAN+rVV10, PBEsol and the LDA: 6 values are off by a mean 32%, 49% and 31%, or with signs −27%, −49% and −2.7% (mark 20%). That misses.", "1/ε between undoped oxides or their axes, in r²SCAN+rVV10, PBEsol and the LDA: 20 changes are off by 23%, 24% and 26% of their mean size (mark 50%); the sign is right in 20, 20 and 20 of 20 (mark 80%). That passes. Scored again afterwards, with each polar cell's own permittivity: 20 changes are off by 24%, 26% and 26% of their mean size; the sign is right in 20, 19 and 20 of 20.", "Whether a crystal, alloy or strained film is ferroelectric when cold, in r²SCAN+rVV10, PBEsol and the LDA: it's right in 17, 15 and 17 of 19 (mark 80%). That passes.", "Anatase's soft mode under strain, with no measurement on strained rutile, in r²SCAN+rVV10, PBEsol and the LDA: 3 changes are off by 113%, 121% and 62% of their mean size (mark 50%); the sign is right in 3, 3 and 3 of 3 (mark 100%). That misses.", "SrTiO₃'s permittivity between ±1 MV/cm at room temperature, from a fit that is probably extrapolated, and which of two directions in rutile a field lowers more, in r²SCAN+rVV10, PBEsol and the LDA: 1 value is off by 39%, 54% and 17%, or with signs 39%, 54% and 17% (mark 30%); the sign is right in 1, 1 and 1 of 1 (mark 100%). That misses.", "Undoped oxides' soft modes at room temperature, in r²SCAN+rVV10, PBEsol and the LDA: 11 values are off by a mean 17%, 27% and 15%, or with signs −14%, −27% and −9% (mark 15%). That misses.", "Lattice constants from rutile to RuO₂, IrO₂ and SnO₂, in r²SCAN+rVV10, PBEsol and the LDA: 6 changes are off by 10%, 17% and 16% of their mean size (mark 20%); the sign is right in 6, 6 and 6 of 6 (mark 100%). That passes.", "Undoped oxides' lattice constants at room temperature, in r²SCAN+rVV10, PBEsol and the LDA: 12 values are off by a mean 0.2%, 0.3% and 1.2%, or with signs −0.2%, −0.3% and −1.2% (mark 0.5%). That passes.", "Undoped oxides' optical permittivity, which for the first method is PBEsol's on its structure, in r²SCAN+rVV10, PBEsol and the LDA: 7 values are off by a mean 15%, 16% and 15%, or with signs 15%, 16% and 15% (mark 10%). That misses.", "Undoped oxides' gaps, mostly optical ones, in HSE06, the dielectric-dependent hybrid, r²SCAN+rVV10, PBEsol and the LDA: 18 values are off by a mean 8%, 6%, 29%, 42% and 40%, or with signs −2.6%, 3.0%, −29%, −42% and −40% (mark 10%); 11 changes are off by 38%, 20%, 38%, 48% and 43% of their mean size (mark 50%); the sign is right in 10, 11, 10, 9 and 10 of 11 (mark 80%). That passes.", "A ferroelectric cell's permittivity is that of one frozen domain. So a dopant or strain that makes it more polar can lower it here, and yet raise it at room temperature, by bringing the Curie point nearer. No such permittivity has a check against measurements.", "A finer k-mesh moved a soft mode's force constant by up to 0.1 eV/Å² in rutile, anatase and SrTiO₃, which is about 3% of a permittivity of 100, and 30% of one of 1,000. Equivalent axes can differ by as much. Four cases were repeated whole on finer meshes, which moved their gaps by under 1%.", "In the first 63 repeats in Quantum ESPRESSO, with other potentials, PBEsol's 1/ε differed by a median 3%. Soft crystals differed more: KTaO₃'s permittivity was about 330 here and 2,500 there, and BaO's 109 and 75.", "The learned potential slightly favours polar forms. Of the first 135 cells that were searched again from another seed, two ended lower, by 1 and 4 meV per formula unit. "], "static_permittivity_normal_to_the_film": {"r²SCAN+rVV10": 19.4, "PBEsol": 20.5, "LDA": 19.1}, "static_permittivity_along_a_b_c": {"r²SCAN+rVV10": [58.8, 58.8, 19.4], "PBEsol": [70.6, 70.6, 20.5], "LDA": [57.1, 57.1, 19.1]}, "mean_static_permittivity": {"r²SCAN+rVV10": 45.6, "PBEsol": 53.9, "LDA": 44.5}, "optical_permittivity_along_a_b_c": {"PBEsol on the r²SCAN+rVV10 structure": [5.15, 5.15, 4.81], "PBEsol": [5.15, 5.15, 4.82], "LDA": [5.16, 5.16, 4.84]}, "normal to the film": {"static_permittivity's_numerical_range": {"r²SCAN+rVV10": [19.3, 19.6], "PBEsol": [20.3, 20.7], "LDA": [19.0, 19.3]}, "permittivity_between_fields_of_±1_MV_per_cm": {"r²SCAN+rVV10": 19.5, "PBEsol": 20.5, "LDA": 19.1}, "polarisation_gained_in_each_field_uC_per_cm2": {"r²SCAN+rVV10": [1.64, 1.64], "PBEsol": [1.73, 1.73], "LDA": [1.6, 1.6]}, "energy_stored_in_each_field_J_per_cm3": {"r²SCAN+rVV10": [0.82, 0.82], "PBEsol": [0.87, 0.87], "LDA": [0.8, 0.8]}}, "soft_mode_along_a_b_c_per_cm": {"r²SCAN+rVV10": [157, 157, 221], "PBEsol": [139, 139, 212], "LDA": [150, 150, 223]}, "its_share_of_the_ions'_permittivity": {"r²SCAN+rVV10": [0.64, 0.64, 0.3], "PBEsol": [0.71, 0.71, 0.33], "LDA": [0.63, 0.63, 0.32]}, "the_cell's_lowest_and_highest_optical_vibration_per_cm": {"PBEsol": [71, 829]}, "gap_eV": {"r²SCAN+rVV10": 2.47, "PBEsol": 2.03, "LDA": 2.03, "HSE06": 3.59, "dielectric-dependent hybrid": 3.85}, "dielectric-dependent_hybrid's_share_of_exact_exchange": 0.198, "space_group": {"r²SCAN+rVV10": "I4/mmm", "PBEsol": "I4/mmm", "LDA": "I4/mmm"}, "a_b_c_A": {"r²SCAN+rVV10": [3.857, 3.857, 12.597], "PBEsol": [3.853, 3.853, 12.54], "LDA": [3.815, 3.815, 12.418]}, "angles_deg": {"r²SCAN+rVV10": [90.0, 90.0, 90.0], "PBEsol": [90.0, 90.0, 90.0], "LDA": [90.0, 90.0, 90.0]}, "volume_per_formula_unit_A3": {"r²SCAN+rVV10": 93.68, "PBEsol": 93.07, "LDA": 90.38}, "mean_polar_shift_of_Ti_along_a_b_c_A": {"r²SCAN+rVV10": [0.0, 0.0, 0.0], "PBEsol": [0.0, 0.0, 0.0], "LDA": [0.0, 0.0, 0.0]}, "mean_angle_at_the_anions_that_join_octahedra_deg": {"r²SCAN+rVV10": 180.0, "PBEsol": 180.0, "LDA": 180.0}, "as_a_film": {"normal_along_a_b_c": [0.0, 0.0, 1.0], "mean_stress_in_the_plane_GPa": {"r²SCAN+rVV10": -1.5, "PBEsol": -1.4, "LDA": -1.6}, "energy_over_the_stress-free_cell_meV_per_formula_unit": {"r²SCAN+rVV10": 4.2, "PBEsol": 4.1, "LDA": 4.4}}, "what_explains_them_in_r²SCAN+rVV10": {"by_element": {"Sr": {"mean_bond_A": 2.658, "shortest_bond_A": 2.471, "coordination": 8.7, "largest_shift_A": 0.04, "mean_PBEsol_born_charge_along_a_b_c_e": [2.38, 2.38, 2.71]}, "Ti": {"mean_bond_A": 1.947, "shortest_bond_A": 1.928, "coordination": 6.0, "largest_shift_A": 0.0, "mean_PBEsol_born_charge_along_a_b_c_e": [7.08, 7.08, 5.1]}, "O": {"largest_shift_A": 0.04, "mean_PBEsol_born_charge_along_a_b_c_e": [-2.96, -2.96, -2.63]}}, "framework's_bonds": {"ideal": 24, "lost": 0, "new": 0}, "valence_edge": {"over_the_mean_potential_at_the_oxygen_cores_eV": 121.83, "elements'_shares": {"O": 0.97}}, "conduction_edge": {"over_the_mean_potential_at_the_oxygen_cores_eV": 124.29, "elements'_shares": {"Ti": 0.95}}}, "changes": {"from": "Ruddlesden–Popper Sr₂TiO₄, as a (001) film at 0% biaxial strain", "1000 over the static permittivity normal to the film": {"r²SCAN+rVV10": -1.6, "PBEsol": -1.6, "LDA": -1.8, "methods_agree_on_the_sign": "yes"}, "1000 over the mean static permittivity": {"r²SCAN+rVV10": 3.1, "PBEsol": 3.2, "LDA": 2.9, "methods_agree_on_the_sign": "yes"}, "the permittivity between fields of ±1 MV/cm normal to the film": {"r²SCAN+rVV10": 0.6, "PBEsol": 0.7, "LDA": 0.6, "methods_agree_on_the_sign": "too close to tell"}, "the gap, in eV": {"r²SCAN+rVV10": 0.04, "PBEsol": 0.03, "LDA": 0.04, "HSE06": 0.04, "dielectric-dependent hybrid": 0.03, "methods_agree_on_the_sign": "yes"}}, "r²SCAN+rVV10_structure": {"cell_A": [[3.857, 3.857, 0.0], [3.857, -3.857, 0.0], [0.0, 0.0, -12.597]], "fractional_positions": {"Sr": "0.0000 0.5000 0.1458; 0.0000 0.5000 0.8542; 0.5000 0.0000 0.1458; 0.5000 0.0000 0.8542; 0.0000 0.0000 0.6458; 0.0000 0.0000 0.3542; 0.5000 0.5000 0.6458; 0.5000 0.5000 0.3542", "Ti": "0.0000 0.5000 0.5000; 0.5000 0.0000 0.5000; 0.0000 0.0000 0.0000; 0.5000 0.5000 0.0000", "O": "0.0000 0.5000 0.6581; 0.0000 0.5000 0.3419; 0.2500 0.2500 0.5000; 0.0000 0.0000 0.1581; 0.0000 0.0000 0.8419; 0.5000 0.0000 0.6581; 0.5000 0.0000 0.3419; 0.2500 0.2500 0.0000; 0.2500 0.7500 0.5000; 0.2500 0.7500 0.0000; 0.7500 0.2500 0.5000; 0.7500 0.7500 0.5000; 0.5000 0.5000 0.1581; 0.5000 0.5000 0.8419; 0.7500 0.7500 0.0000; 0.7500 0.2500 0.0000"}}, "run_times": ["a search with the learned potential PET-MAD, 2 runs (28 atoms): 66 to 77 s each on 16 vCPUs (AMD EPYC).", "PBEsol relaxation in VASP, 4 runs (28 atoms): 202 to 301 s each on 16 vCPUs (AMD EPYC, Intel Xeon).", "PBEsol forces on displaced atoms in VASP, 2 runs (28 atoms): 557 to 1,040 s each on 16 vCPUs (AMD EPYC).", "r²SCAN+rVV10 relaxation in VASP, 2 runs (28 atoms): 786 to 953 s each on 16 vCPUs (AMD EPYC, Intel Xeon).", "PBEsol permittivity and Born charges by perturbation theory in VASP, 3 runs (28 atoms): 735 to 2,851 s each on 16 vCPUs (AMD EPYC).", "r²SCAN+rVV10 forces on displaced atoms in VASP, 4 runs (28 atoms): 664 to 3,132 s each on 16 vCPUs (AMD EPYC).", "r²SCAN+rVV10 relaxation under constant forces in VASP (28 atoms): 571 s on 16 vCPUs (AMD EPYC).", "r²SCAN+rVV10 levels on a fine mesh in VASP (28 atoms): 474 s on 16 vCPUs (AMD EPYC).", "PBEsol relaxation under constant forces in VASP (28 atoms): 221 s on 16 vCPUs (AMD EPYC).", "PBEsol levels on a fine mesh in VASP, 3 runs (28 atoms): 173 to 344 s each on 16 vCPUs (AMD EPYC, Intel Xeon).", "LDA relaxation in VASP, 2 runs (28 atoms): 204 to 342 s each on 16 vCPUs (AMD EPYC, Intel Xeon).", "LDA forces on displaced atoms in VASP, 2 runs (28 atoms): 329 to 489 s each on 16 vCPUs (AMD EPYC, Intel Xeon).", "LDA permittivity and Born charges by perturbation theory in VASP (28 atoms): 946 s on 16 vCPUs (AMD EPYC).", "LDA relaxation under constant forces in VASP (28 atoms): 179 s on 16 vCPUs (AMD EPYC).", "LDA levels on a fine mesh in VASP (28 atoms): 260 s on 16 vCPUs (Intel Xeon).", "HSE06 single point in VASP, 2 runs (28 atoms): 678 to 843 s each on 32 vCPUs (Intel Xeon).", "dielectric-dependent hybrid single point in VASP (28 atoms): 966 s on 32 vCPUs (AMD EPYC)."]}